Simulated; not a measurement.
{"formula": "Sr2Rh4ZnAs3", "space_group": "P-4m2", "property": "phonon-limited electrical resistivity", "method": {"name": "Harmonic phonons and their coupling to the electrons by linear response in r²SCAN, without spin–orbit coupling, and then the Boltzmann equation, whose result our own script scales to the converged plasma energy", "program": "dft", "known_error": "In our tests it gave 0.35 to 1.6 times the measured resistivities of 37 compounds, and typically 0.85 times."}, "notes": ["The mesh of phonons stands for a supercell 12 Å wide. The electrons' smearing of 0.4 eV, with which the phonons were calculated, can hide a weak charge-density wave. For the sums over the Fermi surface, the phonons and their coupling were interpolated onto a much denser mesh.", "The resistivity that is given without an axis is the inverse of the conductivity's mean over directions, the mean free path is a mean too, and the plasma energy a root mean square.", "In our tests on 20 superconductors, λ in r²SCAN was typically 1.5 times the value inferred from experiment."], "caution": "Some of these results are doubtful; see the notes after them.", "values": {"resistivity_300K_microohm_cm": 52, "resistivity_by_axis_300K_microohm_cm": {"a": 52, "c": 53}, "resistivity_rise_300K_percent_per_K": 0.35, "resistivity_77K_microohm_cm": 10, "resistivity_of_8nm_wire_along_best_of_three_axes_300K_microohm_cm": 74, "current_weighted_mean_free_path_300K_nm": 3.9, "drude_lifetime_300K_fs": 7.1, "electronic_thermal_conductivity_by_wiedemann_franz_300K_W_per_m_K": 14, "plasma_energy_eV": 3.6, "plasma_energy_by_axis_eV": {"a": 3.7, "c": 3.5}, "root_mean_square_fermi_speed_1e6_m_per_s": 0.42, "states_of_both_spins_at_fermi_level_per_eV_per_atom": 0.52, "electron_phonon_coupling_lambda": 0.6, "transport_electron_phonon_coupling": 0.6, "phonon_energy_below_which_half_of_the_transport_coupling_lies_meV": 11, "phonon_energy_below_which_half_of_the_resistivity_at_77K_lies_meV": 8.8}, "structure": {"cell": {"a": 4.26, "c": 10.171}, "sites": [["Sr", "2g", 0, 0.5, 0.2547], ["Rh", "1a", 0, 0, 0], ["Rh", "1b", 0.5, 0.5, 0], ["Rh", "2g", 0, 0.5, 0.6264], ["Zn", "1c", 0.5, 0.5, 0.5], ["As", "1d", 0, 0, 0.5], ["As", "2g", 0, 0.5, 0.8661]], "relaxed_in": "r²SCAN", "starting_structure": "a calculated one from the Alexandria database"}, "ground_state": {"method": "r²SCAN", "program": "dft", "energy_above_hull_meV_per_atom": 30, "magnetic_order": "none"}, "notes_on_the_results": {"notes": ["In μΩ cm, the resistivity is 1207 times the transport coupling, λ_tr, over the square of the plasma energy in eV, times 0.97 for how fully 300 K excites the phonons, and times 0.97 for the rest: the current favours the states that scatter least, and the bands change within kT of the Fermi level. The rise with temperature and the value at 77 K are by Ziman's formula, which at 77 K lay 10 to 80% above the full Boltzmann equation in our tests.", "The wire is a square one along a, the best of three directions at right angles, whose walls scatter every electron diffusely. Wires in other directions may differ: in our two tests on cubic metals, they gave up to 7% more in NiAl, and about twice as much in ReO₃.", "The mean free path isn't scaled to the converged plasma energy, and its convergence with the mesh for the Fermi surface wasn't checked. With an eighth of the points on the mesh for the Fermi surface, the resistivity comes out 1% lower, and the wire's differs by 1%. The full mesh's density of states is within 3% of the converged one. The phonons' own mesh wasn't refined. At q = (0, 0, 0.5), q = (0.5, 0, 0.5) and q = (0.5, 0.5, 0.5) in the reciprocal axes of the cell that is given, where a distortion would double the primitive cell, the phonons are merely interpolated, so an instability there could be missed."]}, "run_times": {"this_property": ["r²SCAN single point, 2 runs (10 atoms): 10 s (64 k-points) and 18 s (486 k-points) on 4 vCPUs.", "r²SCAN relaxation (10 atoms, 196 k-points, 2 steps): 21 s on 4 vCPUs (Intel Xeon).", "r²SCAN DFPT electron–phonon coupling with its ground state, Boltzmann resistivity and Eliashberg equations (10 atoms, 216 k-points, 8-point q-mesh, 4,096-point fine k- and q-mesh): 17 min on 60 vCPUs (AMD EPYC).", "Together these used 17 vCPU-hours."]}}